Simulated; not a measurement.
{"reaction": "InMeCl2 → InCl2 + Me", "what": "Loss of Me from dichloro(methyl)indium as a radical, in the gas", "ligands": {"Me": "methyl"}, "about": "Each species is calculated as one uncharged molecule in vacuum, in its lowest form found, whatever its form in a real solid, liquid or vapour. Molecules are chosen to fill series, and some have never been made.", "series": ["Loss of Me from MMeCl2 as a radical, in the gas", "Loss of X from InCl2X as a radical, in the gas", "Loss of Me from InMeZ2 as a radical, in the gas", "Loss of Me from InMeₙCl₃₋ₙ as a radical, in the gas"], "method": {"program": "The DFT code, in Gaussian basis sets, with all electrons and scalar relativity (X2C).", "structures": "Shapes, conformers and spins were searched with the learned potential OrbMol-v2. The lowest few of each spin were then relaxed in PBE0-D3(BJ), which also gave the harmonic vibrations. That used x2c-TZVPPall on C and H, and the energies' basis on other atoms.", "energies": "Single points on those structures, each with a search for lower electronic states, in x2c-TZVPPall (quadruple zeta from K on) with added diffuse functions, and with no counterpoise correction. Open shells are unrestricted, and so is a singlet where that lowers it. Each species has the spin that is lowest in ωB97M-V, which is the main method. ωB97M(2) is a double hybrid.", "CCSD(T)": "On restricted Hartree–Fock orbitals, in x2c-TZVPPall, plus MP2's change on going to x2c-QZVPPall with added diffuse functions. Hf to Hg instead have cc-pwCVTZ-PP and cc-pwCVQZ-PP, with core potentials. The valence is correlated, with any shells just under it, and the rest is frozen. It isn't extrapolated to a complete basis.", "thermal_terms": "An ideal gas at 1 bar, of rigid rotors with PBE0-D3(BJ)'s unscaled harmonic vibrations. The entropy of modes under about 100 cm⁻¹ is damped by Grimme's formula. Only one conformer counts, so entropies and free energies of floppy molecules are rough. All the methods share these terms, and the spin–orbit shift.", "charges_and_bond_orders": "Intrinsic charges and spin populations come from the DFT code's own form of intrinsic atomic orbitals, and bond orders are Wiberg–Mayer indices in similar orbitals.", "spin_orbit_coupling": "Its shift is that of self-consistent two-component PBE0, in a triple-zeta basis with spin–orbit core potentials on heavy atoms. A light degenerate radical has its first-order lowering instead, and a free F, Cl or Br atom has its hydride's shift plus that lowering (an atom's from the DFT code's built-in PBE atom)."}, "check_against_measurements": "This reaction counts as unchecked, as the check had too few cases like it. On 36 measured main-group bond enthalpies (nearly all to H, halogens or alkyls, and none of them to Ga or In), ωB97M-V is off by a mean of 10 kJ/mol (3.1%), and passes the marks that were set beforehand.", "check_of_the_search": "Of 139 random reactions that were searched again, with 2.5 times the effort and other random starts, 0 of 263 species and 2 of 32 saddles came out over 4 kJ/mol lower. The largest fall in a barrier was 41 kJ/mol (13%). The reaction enthalpies moved by a mean of 0.1 kJ/mol (0.04%). That leaves out 1 whose repeat hadn't ended.", "products_less_reactants": {"enthalpy_at_298_K_kJ_per_mol": {"ωB97M-V": 266.8, "PBE0-D3(BJ)": 253.5, "r²SCAN-D4": 237.2, "ωB97M(2)": 268.3, "CCSD(T)": 263.1}, "agreement": "The 5 values agree on its sign. They span 31 kJ/mol, or 12% of ωB97M-V's.", "its_parts_kJ_per_mol": {"ωB97M-V electronic energy": 279.7, "spin–orbit shift": 0.2, "PBE0-D3(BJ) zero-point energy": -16.4, "heating to 298 K": 3.3}, "PBE0-D3(BJ)_entropy_at_298_K_J_per_mol_K": 143, "ωB97M-V_Gibbs_energy_at_1_bar_kJ_per_mol": {"298 K": 224, "500 K": 193, "700 K": 163}, "D3(BJ)_dispersion's_part_of_PBE0's_value_kJ_per_mol": 5.1}, "the_broken_bond_in_PBE0-D3(BJ)": {"ligand": "Me", "distances_Å": {"In–C": 2.126}, "bond_order": 0.88, "relaxed_force_constant_N_per_m": 205, "ligand's_intrinsic_charge_e": -0.24, "ligand's_Bader_charge_e": -0.26, "electronic_energy_to_part_the_unrelaxed_fragments_kJ_per_mol": 296, "their_relaxation_afterwards_kJ_per_mol": {"the rest": -3, "the ligand": -28}}, "ceilings_on_the_rate": {"method": "A rough ceiling, as no path was searched: the equilibrium constant, times the rate at which the two products would rejoin if every collision of hard spheres 5 Å across did so, and at most kT/h. A barrier to rejoining, a change of spin or the need to line up makes the real rate lower, perhaps by powers of ten. It's the forward rate alone, in the high-pressure limit, so a small molecule at a reactor's pressure can be far slower, and a surface far faster. The rates aren't checked against measurements, and an error of 10 kJ/mol changes one 8-fold at 300 °C. The methods share their entropies, whose error can be tenfold too, and isn't in the spread.", "200 °C": {"log10_of_the_rate_per_s": {"ωB97M-V": -11.8, "PBE0-D3(BJ)": -10.3, "r²SCAN-D4": -8.5, "ωB97M(2)": -12.0, "CCSD(T)": -11.4}, "spread_across_methods_in_powers_of_ten": 3.4, "in_ωB97M-V": {"set_by": "the products' parting", "ΔH_kJ_per_mol": 266, "log10_of_the_prefactor_of_exp(−ΔH/RT)_per_s": 17.6}}, "300 °C": {"log10_of_the_rate_per_s": {"ωB97M-V": -6.6, "PBE0-D3(BJ)": -5.4, "r²SCAN-D4": -3.9, "ωB97M(2)": -6.8, "CCSD(T)": -6.3}, "spread_across_methods_in_powers_of_ten": 2.8, "in_ωB97M-V": {"set_by": "the products' parting", "ΔH_kJ_per_mol": 266, "log10_of_the_prefactor_of_exp(−ΔH/RT)_per_s": 17.6}}, "400 °C": {"log10_of_the_rate_per_s": {"ωB97M-V": -3.0, "PBE0-D3(BJ)": -2.0, "r²SCAN-D4": -0.7, "ωB97M(2)": -3.1, "CCSD(T)": -2.7}, "spread_across_methods_in_powers_of_ten": 2.4, "in_ωB97M-V": {"set_by": "the products' parting", "ΔH_kJ_per_mol": 265, "log10_of_the_prefactor_of_exp(−ΔH/RT)_per_s": 17.6}}}, "species": [{"species": "InMeCl2", "name": "dichloro(methyl)indium", "formula": "CH3Cl2In", "spin": "singlet", "starts_relaxed": {"by the learned potential": 24, "by DFT, until clearly higher": 3}, "in_PBE0-D3(BJ)": {"bonds_to_the_centre": [{"ligand": "Me", "count": 1, "distances_Å": {"In–C": 2.126}, "bond_order": 0.88, "relaxed_force_constant_N_per_m": 205, "ligand's_intrinsic_charge_e": -0.24}, {"ligand": "Cl", "count": 2, "distances_Å": {"In–Cl": 2.325}, "bond_order": 0.89, "relaxed_force_constant_N_per_m": 204, "ligand's_intrinsic_charge_e": -0.39}], "angles_degrees": {"C–In–Cl": [124, 125], "Cl–In–Cl": [111]}, "centre's_charge_e": {"intrinsic": 1.01, "Bader": 1.46}, "dipole_moment_D": 3.7, "highest_filled_level_eV": -8.54, "orbital_gap_eV": 6.8, "zero_point_energy_kJ_per_mol": 99.1, "entropy_at_298_K_J_per_mol_K": 363, "strongest_harmonic_infrared_bands_[cm⁻¹,km/mol]": [[353, 28], [365, 78], [527, 16], [731, 21], [758, 43]], "atoms_Å": "In 0.000 0.000 0.000; C -1.185 0.655 1.639; H -1.102 -0.058 2.456; H -2.222 0.727 1.313; H -0.840 1.638 1.954; Cl 0.570 1.342 -1.811; Cl 0.891 -2.136 -0.217"}}, {"species": "InCl2", "name": "indium dichloride", "formula": "Cl2In", "spin": "doublet", "⟨S²⟩_in_ωB97M-V": 0.755, "starts_relaxed": {"by the learned potential": 8, "by DFT, until clearly higher": 3}, "in_PBE0-D3(BJ)": {"bonds_to_the_centre": [{"ligand": "Cl", "count": 2, "distances_Å": {"In–Cl": 2.352}, "bond_order": 0.95, "relaxed_force_constant_N_per_m": 178, "ligand's_intrinsic_charge_e": -0.36}], "angles_degrees": {"Cl–In–Cl": [119]}, "centre's_charge_e": {"intrinsic": 0.72, "Bader": 1.12}, "centre's_intrinsic_spin_population": 0.67, "dipole_moment_D": 2.57, "highest_filled_level_eV": -7.11, "orbital_gap_eV": 2.65, "zero_point_energy_kJ_per_mol": 4.5, "entropy_at_298_K_J_per_mol_K": 312, "strongest_harmonic_infrared_bands_[cm⁻¹,km/mol]": [[320, 19], [349, 82]], "atoms_Å": "In 0.000 0.000 0.000; Cl -2.211 -0.617 0.513; Cl 1.285 -1.389 -1.397"}}, {"species": "Me", "name": "methyl radical", "formula": "CH3", "smiles": "[CH3]", "spin": "doublet", "⟨S²⟩_in_ωB97M-V": 0.753}], "run_times": ["search over shapes, conformers and spins, with the learned potential OrbMol-v2, 3 runs (3 to 7 atoms): 12 to 25 s each on 4 vCPUs (AMD EPYC).", "PBE0-D3(BJ) relaxations and vibrations, in the DFT code, 3 runs (3 to 7 atoms): 14 to 246 s each on 4 vCPUs (AMD EPYC, Intel Xeon).", "single points in four functionals, with PBE0's charges and bond orders, in the DFT code, 3 runs (3 to 7 atoms): 15 to 68 s each on 4 vCPUs (AMD EPYC, Intel Xeon).", "PBE0 single points without and with spin–orbit coupling, in the DFT code, 3 runs (3 to 7 atoms): 3 to 23 s each on 4 vCPUs (AMD EPYC).", "CCSD(T) in a triple-zeta basis, and MP2 in a quadruple-zeta one, in the DFT code, 2 runs (3 to 7 atoms): 14 to 39 s each on 8 vCPUs (AMD EPYC).", "CCSD(T) in a triple-zeta basis, and MP2 in a quadruple-zeta one, in the DFT code (4 atoms): 4 s on 4 vCPUs (AMD EPYC).", "PBE0-D3(BJ) single points of the two unrelaxed fragments, in the DFT code (3 atoms): 5 s on 4 vCPUs (AMD EPYC)."]}